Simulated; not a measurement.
{"formula": "FeSb2Se4", "space_group": "C2/m", "property": "surface energy and band edges", "of": {"face": "(1 0 0)", "termination": "Sb, with SbSe2 at 1.48 Å beneath it as cut"}, "method": {"name": "r²SCAN+rVV10 on a slab", "program": "dft"}, "notes": ["The cut isn't flat, but goes round some atoms.", "The cut breaks 13.2 Sb–Se (3.05 to 3.12 Å) bonds per nm², for the two new faces together.", "The slab is bare and stoichiometric. A learned potential (PET-OMat) chose its cut and starting positions, from which r²SCAN+rVV10 relaxed it, with its middle held.", "The values leave out spin–orbit coupling.", "The remaining notes are on the crystal's structure and ground state.", "Without a U, the gap in r²SCAN+rVV10 of a compound with moments on an open d shell can be several times too narrow.", "r²SCAN+rVV10 can choose the wrong magnetic order, or give one to a crystal that really has none."], "caution": "Some of these results are doubtful; see the notes after them.", "values": {"surface_energy_J_per_m2": null, "ionisation_energy_eV": null, "electron_affinity_eV": null}, "structure": {"cell": {"a": 12.898, "b": 3.946, "c": 15.376, "beta": 114.63}, "sites": [["Fe", "2a", 0, 0, 0], ["Fe", "2d", 0, 0.5, 0.5], ["Sb", "4i", 0.147, 0, 0.3767], ["Sb", "4i", 0.223, 0, 0.8657], ["Se", "4i", 0.1516, 0, 0.55], ["Se", "4i", 0.1542, 0, 0.1697], ["Se", "4i", 0.3865, 0, 0.0401], ["Se", "4i", 0.4867, 0, 0.3262]], "relaxed_in": "r²SCAN+rVV10", "starting_structure": "a calculated one from the Open Quantum Materials Database", "slab": {"atoms": 84, "thickness_A": 17.6, "surface_cell": {"a": 7.89, "b": 15.85, "gamma": 104.0}}}, "ground_state": {"method": "r²SCAN+rVV10", "program": "dft", "energy_above_hull_meV_per_atom": 40, "magnetic_order": "antiferromagnetic", "kind_of_order_is_decided_in_this_method": false}, "notes_on_the_results": {"notes": ["The slab, or the cell that it's set against, may not have kept the crystal's state of spins and orbitals, since the slab has under a quarter of that cell's gap. So its figures are unreliable, and none is given as a value.", "The remaining notes are on the crystal's structure and ground state.", "The magnetic order is undecided, since an order in a larger cell might lie lower by a rougher run, and the search that included it couldn't be completed.", "In its magnetic order, a distortion strains the crystal by up to 0.7% and shifts atoms by up to 0.03 Å, which is averaged out in the structure that is given."], "on_the_method": {"known_error": "None applies, since it gives no value."}}, "run_times": {"this_property": ["The learned potential PET-OMat, first guess at the structure, which DFT may not use (28 atoms): 12 s on 4 vCPUs (Intel Xeon).", "The learned potential PET-OMat, screening and relaxations of candidate slabs, 3 runs (at most 96 atoms): from 2.3 min (1 face) to 6.9 min (14 faces) on 16 vCPUs (AMD EPYC), summing to 12 min.", "r²SCAN+rVV10 single point, with its SCF unconverged, 4 runs (spin-polarised): from 3.6 min (28 atoms, 60 k-points) to 68 min (56 atoms, 20 k-points, cell with vacuum) on 16 vCPUs (AMD EPYC), summing to 2.6 h.", "r²SCAN+rVV10 single point, with its SCF unconverged (140 atoms, 8 k-points, spin-polarised, cell with vacuum): 2.2 h on 32 vCPUs (AMD EPYC).", "r²SCAN+rVV10 single point, 7 runs (spin-polarised): from 14 min (28 atoms, 336 k-points) to 2.4 h (56 atoms, 20 k-points, cell with vacuum) on 32 vCPUs, summing to 8.3 h.", "r²SCAN+rVV10 single point, 2 runs (spin-polarised, cell with vacuum): 9.8 min (56 atoms, 6 k-points) and 21 min (28 atoms, 9 k-points) on 16 vCPUs (AMD EPYC).", "r²SCAN+rVV10 relaxation in a fixed cell, 3 runs (spin-polarised, cell with vacuum): from 29 min (28 atoms, 12 k-points, 7 steps) to 3.0 h (56 atoms, 12 k-points, 7 steps) on 16 vCPUs (AMD EPYC), summing to 4.2 h.", "r²SCAN+rVV10 relaxation in a fixed cell, 2 runs (15 k-points, spin-polarised, cell with vacuum): 11 min (56 atoms, 2 steps) and 2.9 h (84 atoms, 9 steps) on 32 vCPUs (AMD EPYC).", "r²SCAN+rVV10 single point with band energies, with its SCF unconverged (56 atoms, 20 k-points, bands at 20 k-points, spin-polarised, cell with vacuum): 1.9 h on 16 vCPUs (AMD EPYC).", "r²SCAN+rVV10 single point with band energies, 2 runs (spin-polarised, cell with vacuum): 3.0 h (56 atoms, 20 k-points, bands at 20 k-points) and 3.0 h (84 atoms, 28 k-points, bands at 17 k-points) on 32 vCPUs (Intel Xeon).", "r²SCAN+rVV10 single point with band energies, 2 runs (28 atoms, bands at 1 k-point, spin-polarised): 1.8 min (30 k-points) and 14 min (12 k-points) on 16 vCPUs (AMD EPYC).", "HSE06 single point with band energies (28 atoms, 12 k-points, bands at 7 k-points, spin-polarised): 69 min on 32 vCPUs (Intel Xeon).", "HSE06 single point, with its SCF unconverged, 2 runs (28 atoms, 9 k-points, spin-polarised, cell with vacuum): 6.9 to 11 min each on 16 vCPUs (AMD EPYC).", "HSE06 single point, with its SCF unconverged (56 atoms, 6 k-points, spin-polarised, cell with vacuum): 49 min on 32 vCPUs (Intel Xeon).", "r²SCAN+rVV10 single point, out of memory, 2 runs (140 atoms, 8 k-points, spin-polarised, cell with vacuum): 22 to 32 s each on 16 vCPUs.", "r²SCAN+rVV10 single point, out of memory (140 atoms, 8 k-points, spin-polarised, cell with vacuum): 5 s on 32 vCPUs (Intel Xeon).", "r²SCAN+rVV10 relaxation in a fixed cell, with its SCF unconverged, 3 runs (84 atoms, spin-polarised, cell with vacuum): from 35 min (15 k-points) to 97 min (6 k-points) on 32 vCPUs (AMD EPYC), summing to 3.1 h.", "r²SCAN+rVV10 relaxation in a fixed cell, out of memory, 2 runs (84 atoms, spin-polarised, cell with vacuum): 4 s (6 k-points) and 16 s (15 k-points) on 32 vCPUs (AMD EPYC).", "HSE06 single point, out of memory (56 atoms, 6 k-points, spin-polarised, cell with vacuum): 55 s on 16 vCPUs (AMD EPYC).", "Together these used 947 vCPU-hours.", "These runs were for 5 cuts of its faces together."]}}